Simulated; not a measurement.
{"formula": "Ni2NbIn", "space_group": "Fm-3m", "property": "plasma frequency and Fermi velocity", "method": {"name": "r²SCAN", "program": "The DFT code and BoltzTraP2 26.3.1", "known_error": "In our tests on 28 metals, its plasma frequencies missed the measured ones by 13% in the median and were mostly too high, most of all in the magnets Fe and FeSn, at 1.7 and 2.6 times the measured."}, "notes": ["BoltzTraP2 interpolated the bands from 120 irreducible k-points. The sums over the Fermi surface are at 300 K, without spin–orbit coupling. The plasma frequency is Drude's, unscreened. All electrons are taken to have one mean free path λ, which isn't calculated. Correlations that make electrons heavier are left out."], "structure": {"cell": {"a": 6.139}, "sites": [["Ni", "8c", 0.25, 0.25, 0.25], ["Nb", "4a", 0, 0, 0], ["In", "4b", 0.5, 0.5, 0.5]], "relaxed_in": "r²SCAN", "starting_structure": "a calculated one from the Alexandria database"}, "values": {"plasma_frequency_eV": 3.79, "rms_fermi_velocity_1e5_m_per_s": 3.83, "resistivity_times_mean_free_path_1e-16_ohm_m2": 13.5}, "ground_state": {"method": "r²SCAN", "program": "dft", "energy_above_hull_meV_per_atom": 51, "magnetic_order": "none"}, "notes_on_the_results": {"notes": ["On their own k-mesh, these sums have 0.54 states per eV and atom at the Fermi level."]}, "run_times": {"this_property": ["r²SCAN single point with band energies, 3 runs (4 atoms, 9×9×9 k-mesh): from 6 s (bands at 56 k-points) to 10 s (bands at 320 k-points) on 4 vCPUs (AMD EPYC), summing to 23 s.", "BoltzTraP2, band interpolation and Boltzmann transport, 2 runs (4 atoms, 3 bands): 5 s (56 irreducible k-points) and 5 s (120 irreducible k-points) on 4 vCPUs (AMD EPYC).", "Together these used 2.2 vCPU-minutes."]}}